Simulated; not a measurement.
{"formula": "Ca4Pt3Cu", "space_group": "Pmm2", "property": "optical response and colour of a metal", "method": {"name": "r²SCAN", "program": "dft", "known_error": "In our tests on 21 metals, its reflectance near 633 nm missed the measured one by 4 percentage points in the median, but by 19 to 28 in copper, TiN and AuAl₂, and in an earlier test by 38 in VN."}, "notes": ["The spectrum is that of independent particles, without local fields or spin–orbit coupling. The free electrons' damping isn't calculated, but taken as 0.1 eV. The transitions between bands are smeared by 0.1 eV, and their lifetimes, which would smooth peaks and dips, are left out.", "A reflectance is a flat surface's at normal incidence, and the colour is that of its mirror reflection in daylight. They and ε are means over polarisations. The film is free-standing and has that mean ε, and the sunlight is AM1.5G. The sphere is far smaller than the wavelength, and a value for a range is a mean over photon energy.", "The lowest plasmon is taken as the first energy at which ε₁ rises through zero with an ε₂ under 2, or under 5 if that zero is sharp. The strongest peak of energy loss can lie far higher."], "values": {"unscreened_plasma_energy_of_free_electrons_eV": 3.51, "least_unscreened_plasma_energy_over_polarisations_eV": 2.64, "polarisation_of_plasmon_and_onset": "along b", "lowest_plasmon_eV": 7.36, "interband_onset_eV": null, "reflectance_percent": {"450 nm": 49, "550 nm": 46, "633 nm": 49, "650 nm": 49}, "permittivity_at_633_nm": {"ε1": 1.4, "ε2": 16}, "interband_ε2": {"0.5 eV": 15, "0.75 eV": 11, "1 eV": 22, "1.25 eV": 22, "1.5 eV": 17, "2 eV": 16, "3 eV": 11, "5 eV": 5.2}, "colour_CIELAB": {"L*": 74, "a*": 2, "b*": -1, "C*": 2}, "sunlight_absorbed_by_an_opaque_piece_percent": 50, "daylight_through_a_10_nm_film_percent": 31, "width_of_hyperbolic_range_eV": 0.0, "absorption_of_a_small_sphere_in_water_um2_per_um3": {"400 to 700 nm": 18, "700 to 1350 nm": 6.2}, "mean_interband_ε2_from_800_to_2500_nm": 18}, "structure": {"cell": {"a": 3.988, "b": 4.303, "c": 10.702}, "sites": [["Ca", "1a", 0, 0, 0], ["Ca", "1b", 0, 0.5, 0.2907], ["Ca", "1c", 0.5, 0, 0.502], ["Ca", "1d", 0.5, 0.5, 0.7776], ["Pt", "1a", 0, 0, 0.7247], ["Pt", "1b", 0, 0.5, 0.5636], ["Pt", "1c", 0.5, 0, 0.2059], ["Cu", "1d", 0.5, 0.5, 0.0821]], "relaxed_in": "r²SCAN", "starting_structure": "a calculated one from the Alexandria database"}, "ground_state": {"method": "r²SCAN", "program": "dft", "energy_above_hull_meV_per_atom": 39, "magnetic_order": "none"}, "notes_on_the_results": {"notes": ["The free electrons' plasma energy is 3.51 eV (3.6 along a, 4.1 along b and 2.6 along c). The plasmon is given for light polarised along b, where the crystal conducts best. That polarisation's ε₁ first rises through zero at 0.74 eV, but with an ε₂ of 24 that is too damped to count as a plasmon. The lowest zero that is sharp, or has little loss, is the plasmon at 7.36 eV. By axis, the lowest plasmons are: none under 8 eV (a zero at 0.81 eV is too damped) along a, 7.36 eV (a zero at 0.74 eV is too damped) along b and none under 8 eV (a zero at 0.63 eV is too damped) along c.", "Up to 8 eV, the mean ε₂ of the transitions between bands has a local peak of 24 at 1.1 eV. For light polarised along b, the ε₂ of the transitions between bands is already over 1 at 0.3 eV, the lowest energy that is looked at, so no onset is given. A clear window, in which it stays under 1 just above the plasmon, is looked for only where the plasmon lies under 5 eV.", "At 633 nm, by axis, ε is 6.0 + 14i along a, −4.9 + 19i along b and 3.3 + 15i along c. Depending on the polarisation, it reflects 43% along a, 58% along b and 46% along c, a contrast of 15 points.", "The absorption of a small sphere of it in water has no strong, clear peak between 0.5 and 5 eV, but rises to 90 μm² per μm³ by 5 eV. The sphere's plasmon needs ε₁ near −3.5 and a small ε₂.", "From 1.12 eV to 3.01 eV, ε₁ is negative for one polarisation and positive for another, and that is the widest of several such stretches. But to count as hyperbolic it has to be larger in size than ε₂ in both, and no such range is 0.05 eV wide. Within that stretch it comes nearest at 2.43 eV, where ε is 4.1 + 13i along a, −5.3 + 17i along b and 2.4 + 13i along c."]}, "run_times": {"this_property": ["r²SCAN single point with independent-particle optics (8 atoms, 336 k-points, 168-point k-mesh for the optics, 145 bands, k·p interpolation between the k-points): 2.1 min on 4 vCPUs (AMD EPYC)."]}}